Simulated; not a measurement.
{"formula": "K3InC12O12F18", "space_group": "P-3", "property": "electric field gradients and quadrupole couplings", "method": {"name": "r²SCAN", "program": "dft", "known_error": "In our tests on 74 crystals, 83 quadrupole couplings of various elements lay typically 10% from the measured ones, and within 25% four times in five, though small ones can be far off."}, "notes": ["The gradients are for atoms at rest. Vzz is the tensor's principal value of largest size. A coupling is the size of eQVzz/h, for the isotope's tabulated quadrupole moment Q (Stone, IAEA, INDC(NDS)-0833, 2021). A site's number counts its element's sites in the structure's order.", "Spin–orbit coupling is left out, which can move the gradients at and beside In. In our tests it moved some heavy elements' by next to nothing, and Bi's in Bi₂Se₃ by over half.", "The remaining notes are on the crystal's structure and ground state.", "The gap in r²SCAN is typically 20 to 30% too narrow, by our tests."], "values": {"sites": {"K1": {"Vzz_1e21_V_per_m2": -2.55, "asymmetry": 0.0, "isotope": "39K", "quadrupole_coupling_size_MHz": 3.71, "highest_NQR_line_MHz": 1.86}, "K2": {"Vzz_1e21_V_per_m2": 2.69, "asymmetry": 0.0, "isotope": "39K", "quadrupole_coupling_size_MHz": 3.92, "highest_NQR_line_MHz": 1.96}, "In": {"Vzz_1e21_V_per_m2": -2.6, "asymmetry": 0.0, "Vzz_axis": "along c", "isotope": "115In", "quadrupole_coupling_size_MHz": 48.6, "highest_NQR_line_MHz": 8.1}, "C1": {"Vzz_1e21_V_per_m2": -4.39, "asymmetry": 0.05}, "C2": {"Vzz_1e21_V_per_m2": 3.13, "asymmetry": 0.31}, "O1": {"Vzz_1e21_V_per_m2": 10.7, "asymmetry": 0.77, "isotope": "17O", "quadrupole_coupling_size_MHz": 6.62, "highest_NQR_line_MHz": 1.82}, "O2": {"Vzz_1e21_V_per_m2": -14.3, "asymmetry": 0.15, "isotope": "17O", "quadrupole_coupling_size_MHz": 8.86, "highest_NQR_line_MHz": 2.64}, "F1": {"Vzz_1e21_V_per_m2": 27.4, "asymmetry": 0.04}, "F2": {"Vzz_1e21_V_per_m2": 27.3, "asymmetry": 0.02}, "F3": {"Vzz_1e21_V_per_m2": 27.3, "asymmetry": 0.03}}}, "structure": {"cell": {"a": 10.027, "c": 7.474}, "sites": [["K", "1a", 0, 0, 0], ["K", "2d", "1/3", "2/3", 0.4319], ["In", "1b", 0, 0, 0.5], ["C", "6g", 0.0506, 0.4019, 0.8092], ["C", "6g", 0.0719, 0.3136, 0.6511], ["O", "6g", 0.0357, 0.1768, 0.6925], ["O", "6g", 0.1153, 0.3805, 0.5078], ["F", "6g", 0.0781, 0.3599, 0.9687], ["F", "6g", 0.0964, 0.6268, 0.1887], ["F", "6g", 0.1421, 0.5544, 0.7929]], "relaxed_in": "r²SCAN", "starting_structure": "a calculated one from the Materials Cloud three-dimensional crystals database, as copied in the data set Massive Atomic Diversity"}, "ground_state": {"method": "r²SCAN", "program": "dft", "energy_above_hull_meV_per_atom": 160, "magnetic_order": "none"}, "notes_on_the_results": {"notes": ["By Löwdin's projections, In's p orbital along the axis of Vzz holds 0.39 electrons, and the two across it 0.35 each on average. These counts move charge from anions to cations, so they compare only between sites with like neighbours, and to about 0.03 electron. In our tests an imbalance of under 0.2 electron followed the gradient poorly."]}, "run_times": {"this_property": ["r²SCAN single point with electric field gradients (46 atoms, 80 k-points): 16 s on 16 vCPUs (AMD EPYC).", "r²SCAN single point (46 atoms, 80 k-points): 23 s on 16 vCPUs (AMD EPYC).", "Together these used 10 vCPU-minutes."]}}